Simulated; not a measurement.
{"formula": "Ba6Sr3Pt", "space_group": "Cmcm", "property": "magnetic ground state among collinear orders", "method": {"name": "r²SCAN", "program": "dft", "known_error": "On metals with no moment on V to Ni or in an f shell in our tests, it told rightly whether a magnet has a net moment or is an antiferromagnet in 4 of 7, gave moments to 7 of 18 that have no magnetic order, and made weak magnets' moments several times too large. Its competing phases and elements may have used any of our builds. Put on one zero, their energies agreed within 0.13 meV per atom in nine of ten, but about one magnetic run in fifty ended in another state."}, "notes": ["The moments are spins alone, and a site's is that within a sphere whose radius is about 0.4 of its atom's shortest bond.", "A label such as Ba2 counts that element's sites, in the structure's order.", "The values with spin–orbit coupling rest on a further run, with no atom moved and the spins started along c. All the others leave it out.", "The polarisation is averaged over about 0.1 eV.", "r²SCAN can give a metal moments that are too large, or that the real one lacks, and can choose the wrong order."], "caution": "Some of these results are doubtful; see the notes after them.", "values": {"magnetic_order": "ferrimagnetic", "kind_of_order_is_decided_in_this_method": false, "net_moment_μB_per_formula_unit": 0.11, "magnetisation_T": 0.002, "site_moments_μB": {"Ba2": [0.04, -0.04], "Ba4": 0.04, "Sr2": [0.05, -0.01]}, "spin_polarisation_at_fermi_level_percent": 3, "with_spin_orbit": {"net_spin_moment_μB_per_formula_unit": 0.08}, "without_it_on_the_same_k_points": {"net_spin_moment_μB_per_formula_unit": 0.07}}, "structure": {"cell": {"a": 19.265, "b": 18.866, "c": 6.389}, "sites": [["Ba", "4c", 0, 0.0866, 0.25], ["Ba", "4c", 0, 0.751, 0.25], ["Ba", "8g", 0.1604, 0.2512, 0.25], ["Ba", "8g", 0.169, 0.579, 0.25], ["Sr", "4c", 0, 0.4124, 0.25], ["Sr", "8g", 0.1696, 0.9206, 0.25], ["Pt", "4c", 0, 0.2517, 0.25]], "relaxed_in": "r²SCAN", "starting_structure": "a calculated one from the Alexandria database"}, "ground_state": {"method": "r²SCAN", "program": "dft", "energy_above_hull_meV_per_atom": 16}, "notes_on_the_results": {"notes": ["By their coarse meshes of k-points, the list's energies can be several meV off.", "The magnetic order is undecided, since a rougher run with opposed spins, which are slight within the atomic spheres, ended near or below parallel spins and wasn't followed up. The values are for the lowest of the other states. Spins are parallel out to 4.57 Å, and opposed in half of the Ba2–Ba4 pairs at 4.60 Å and in all of the Ba2–Ba2 pairs at 6.39 Å.", "No state is clearly lower than this one, of those found from seven collinear starts. The list's distances and energies, per magnetic atom, are from rougher runs with fewer k-points, on the structure relaxed from parallel spins. With the two compared states relaxed and with the full k-points, the best other state whose large spins aren't parallel, which has no moments, lies 31 meV per magnetic atom higher. One rougher run, whose opposed spins are slight within the atomic spheres, ended 0.2 meV per magnetic atom below parallel spins, and isn't counted among the other states. So parallel spins may lead by less or not at all. The atoms that count as magnetic here are half of the Ba and 1/3 of the Sr.", "In its magnetic order, a distortion shifts atoms by up to 0.03 Å, which is averaged out in the structure that is given."]}}